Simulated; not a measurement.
{"formula": "Sc10Ge3Sb3", "space_group": "P-62m", "property": "plasma frequency and Fermi velocity", "method": {"name": "r²SCAN", "program": "The DFT code and BoltzTraP2 26.3.1", "known_error": "In our tests on 28 metals, its plasma frequencies missed the measured ones by 13% in the median and were mostly too high, most of all in the magnets Fe and FeSn, at 1.7 and 2.6 times the measured."}, "notes": ["BoltzTraP2 interpolated the bands from 60 irreducible k-points. The sums over the Fermi surface are at 300 K, without spin–orbit coupling. The plasma frequency is Drude's, unscreened. All electrons are taken to have one mean free path λ, which isn't calculated. Correlations that make electrons heavier are left out."], "structure": {"cell": {"a": 8.188, "c": 5.923}, "sites": [["Sc", "3f", 0.2435, 0, 0], ["Sc", "3g", 0.7585, 0, 0.5], ["Sc", "4h", "1/3", "2/3", 0.2406], ["Ge", "3f", 0.6134, 0, 0], ["Sb", "3g", 0.3937, 0, 0.5]], "relaxed_in": "r²SCAN", "starting_structure": "a calculated one from the Alexandria database"}, "values": {"plasma_frequency_eV": 2.07, "rms_fermi_velocity_1e5_m_per_s": 2.21, "resistivity_times_mean_free_path_1e-16_ohm_m2": 27.0, "lowest_plasma_frequency_eV": 2.03, "highest_plasma_frequency_eV": 2.09, "resistivity_times_mean_free_path_along_best_axis_1e-16_ohm_m2": 26.6, "resistivity_times_mean_free_path_along_worst_axis_1e-16_ohm_m2": 27.9}, "ground_state": {"method": "r²SCAN", "program": "dft", "energy_above_hull_meV_per_atom": 30, "magnetic_order": "none"}, "notes_on_the_results": {"notes": ["The plasma frequency is 2.09 eV in the ab plane and 2.03 along c, with a root mean square of 2.07. On their own k-mesh, these sums have 0.72 states per eV and atom at the Fermi level.", "The resistivity times λ is 26.6 × 10⁻¹⁶ Ω m² in the ab plane and 27.9 along c, with a harmonic mean of 27.0."]}, "run_times": {"this_property": ["r²SCAN single point with band energies, 3 runs (16 atoms, 175 k-points): from 14 s (bands at 35 k-points) to 71 s (bands at 320 k-points) on 16 vCPUs (AMD EPYC), summing to 1.7 min.", "BoltzTraP2, band interpolation and Boltzmann transport, 2 runs (16 atoms, 8 bands): 2 s (35 irreducible k-points) and 2 s (60 irreducible k-points) on 4 vCPUs (AMD EPYC).", "Together these used 28 vCPU-minutes."]}}